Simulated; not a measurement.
{"formula": "MgGaAlTe2Se2", "space_group": "P1", "property": "lattice thermal conductivity", "of": {"temperature_K": 300}, "method": {"name": "the phonons' Boltzmann equation with three-phonon, four-phonon and isotope scattering, and wave-like tunnelling between branches, on forces from r²SCAN+rVV10", "program": "The DFT code, phono3py 4.13 and FourPhonon 1.3, with our own scripts for the force constants", "known_error": "In our test of r²SCAN near 300 K on 44 crystals that are bonded in three dimensions, it lay typically 13% above single crystals' measured values and 50% above polycrystals', and one in ten was off by a factor of 2."}, "notes": ["Ga and Al are ordered here on sites with like surroundings, over which a real sample may mix them at random. The conductivity is the ordered model's. Scattering by disorder is left out, so the disordered alloy's may be several times lower, above all where it mixes unlike masses.", "The conductivity is a mean over directions, for the perfect lattice as it is at 0 K, whether or not that survives to this temperature.", "The force constants were fitted to the forces in 296 randomly displaced supercells, with Born charges found by perturbation theory with r²SCAN.", "The strongest bonds set the cubic forces' share, which says little of a loosely held atom.", "The carriers' medians are weighted by the heat that each mode carries, and that of the free path needn't be the product of the other two. These medians follow whichever modes still carry the heat, so more scattering can raise them.", "Branches are counted from the lowest at each wavevector.", "The phonons' mesh has 1,859 wavevectors, and a listed mode's share of the heat is that of all its equivalent wavevectors together. The modes nearest Γ also stand for the longer waves that the mesh misses, so their shares, and those of the lowest frequencies, depend on the mesh.", "Tunnelling between branches is in the conductivity, and is left out of the shares of the heat and of the medians.", "The grains' walls are taken to scatter every phonon. The values by axis within one grain include tunnelling.", "An element's sites are numbered in the order in which the structure lists them.", "Wavevectors q are in the reciprocal axes of the conventional cell.", "The values leave out spin–orbit coupling.", "The remaining notes are on the crystal's structure and ground state.", "The gap in r²SCAN+rVV10 is typically 20 to 30% too narrow, by our tests."], "structure": {"cell": {"a": 5.929, "b": 5.993, "c": 6.935, "alpha": 114.31, "beta": 114.51, "gamma": 90.22}, "sites": [["Mg", "1a", 0, 0, 0], ["Ga", "1a", 0.5007, 0.4612, 0.0058], ["Al", "1a", 0.7255, 0.2263, 0.5034], ["Te", "1a", 0.1303, 0.5826, 0.7235], ["Te", "1a", 0.8858, 0.8428, 0.2822], ["Se", "1a", 0.3891, 0.3687, 0.2694], ["Se", "1a", 0.5996, 0.1052, 0.7407]], "relaxed_in": "r²SCAN+rVV10", "starting_structure": "a calculated one from the Open Quantum Materials Database"}, "values": {"conductivity_W_per_m_K": 6.0, "conductivity_by_axis_W_per_m_K": {"a": 5.1, "b": 5.3, "c": 7.0}, "principal_conductivities_W_per_m_K": [5.1, 5.3, 7.7], "isotopically_pure_conductivity_W_per_m_K": 6.2, "conductivity_in_100_nm_grains_W_per_m_K": 3.2, "conductivity_by_axis_within_one_100_nm_grain_W_per_m_K": {"a": 2.7, "b": 2.8, "c": 3.6}, "frequency_below_which_heat_is_carried_in_100_nm_grains_cm-1": {"50%": 44, "90%": 89}, "percent_of_heat_by_the_lowest_three_branches_in_100_nm_grains": 73, "lattice_thermal_diffusivity_mm2_per_s": 4.5, "isochoric_heat_capacity_MJ_per_m3_K": 1.35, "heat_carriers": {"median_free_path_nm": 91, "median_speed_km_per_s": 2.0, "median_lifetime_ps": 43, "percent_of_heat_capacity_that_carries_half_the_heat": 1.3}, "frequency_below_which_heat_is_carried_cm-1": {"50%": 35, "90%": 77}, "percent_of_heat_by_frequency_cm-1": {"0 to 10": 4, "10 to 20": 17, "20 to 30": 17, "30 to 40": 21, "40 to 50": 17, "50 to 60": 7, "60 to 70": 4, "70 to 80": 3, "80 to 90": 4, "90 to 100": 2, "over 100": 3}, "percent_of_heat_by_branch": {"1": 33, "2": 28, "3": 23, "4": 2, "5": 2, "6": 3, "7 to 21": 8}, "modes_that_carry_the_most_heat": [{"branch": 3, "at": "q = (0, 1/13, 0)", "equivalent_wavevectors": 2, "frequency_cm-1": 17, "speed_km_per_s": 3.5, "lifetime_ps": 170, "percent_of_heat": 1.3}, {"branch": 1, "at": "q = (1/13, 0, 0)", "equivalent_wavevectors": 2, "frequency_cm-1": 9, "speed_km_per_s": 2.4, "lifetime_ps": 320, "percent_of_heat": 1.3}, {"branch": 1, "at": "q = (0, 1/13, 0)", "equivalent_wavevectors": 2, "frequency_cm-1": 8, "speed_km_per_s": 2.5, "lifetime_ps": 310, "percent_of_heat": 1.3}, {"branch": 3, "at": "q = (1/13, 0, 0)", "equivalent_wavevectors": 2, "frequency_cm-1": 18, "speed_km_per_s": 3.7, "lifetime_ps": 120, "percent_of_heat": 1.1}, {"branch": 3, "at": "q = (0, 0, 1/11)", "equivalent_wavevectors": 2, "frequency_cm-1": 19, "speed_km_per_s": 3.6, "lifetime_ps": 130, "percent_of_heat": 1.1}, {"branch": 3, "at": "q = (0, 1/13, −1/11)", "equivalent_wavevectors": 2, "frequency_cm-1": 22, "speed_km_per_s": 4.1, "lifetime_ps": 88, "percent_of_heat": 1.0}, {"branch": 3, "at": "q = (1/13, 0, −1/11)", "equivalent_wavevectors": 2, "frequency_cm-1": 21, "speed_km_per_s": 3.8, "lifetime_ps": 95, "percent_of_heat": 1.0}, {"branch": 1, "at": "q = (1/13, 0, −1/11)", "equivalent_wavevectors": 2, "frequency_cm-1": 8, "speed_km_per_s": 1.8, "lifetime_ps": 410, "percent_of_heat": 0.9}], "heat_capacity_weighted_anharmonic_linewidth_percent_of_frequency": 0.86, "cubic_forces_at_classical_thermal_displacements_percent_of_harmonic": 19, "four_phonon_percent_of_heat_carrying_phonons_scattering": 8, "tunnelling_percent_of_conductivity": 1}, "ground_state": {"method": "r²SCAN+rVV10", "program": "dft", "energy_above_hull_meV_per_atom": 45, "magnetic_order": "none"}, "notes_on_the_results": {"notes": ["The direction of the lowest principal value lies 24° from a.", "The conductivity would be 9% higher without four-phonon scattering, and 1% lower in the relaxation-time approximation.", "Our own correction for the longest sound waves, which phono3py's mesh samples poorly, gives 9% of the conductivity.", "By the fitted force constants, the lowest optical mode at Γ is 68 cm⁻¹, with 61% of its kinetic energy on Te (43% on Te1 and 18% on Te2) and 24% on Se (18% on Se2); and the lowest mode of the waves that double the cell, at q = (0, 1/2, 1/2), is 37 cm⁻¹, with 59% of its kinetic energy on Te (32% on Te2 and 27% on Te1), 20% on Se (15% on Se2) and 12% on Ga. Under 40 cm⁻¹ the fit can be off by tens of cm⁻¹, and can hide a weak instability. A mode can be low because its atoms are heavy, so these shares needn't show which atom is held most loosely.", "A separate calculation of its harmonic spectrum, by frozen waves, found no imaginary mode at its own wavevectors."]}, "run_times": {"this_property": ["Drawing of randomly displaced supercells: 1 s on 4 vCPUs (Intel Xeon).", "r²SCAN+rVV10 single point, 188 runs: from 6 s (35 atoms, 6 k-points) to 17 s (21 atoms, 36 k-points) on 16 vCPUs, summing to 34 min.", "r²SCAN+rVV10 single point, 112 runs: from 16 s (21 atoms, 12 k-points) to 28 s (28 atoms, 2×2×2 k-mesh) on 4 vCPUs (AMD EPYC), summing to 39 min.", "r²SCAN DFPT permittivity and Born charges with their ground state (7 atoms, 96 k-points, further k-points of its own for the field's response): 27 s on 16 vCPUs (AMD EPYC).", "phono3py and FourPhonon, phonon Boltzmann transport with three-phonon scattering and randomly sampled four-phonon processes, after a fit of force constants to given forces (7 atoms, 1,859 three-phonon q-points): 12 min on 16 vCPUs (AMD EPYC).", "Together these used 15 vCPU-hours."]}}